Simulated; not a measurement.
{"series": "The ions of WCl4X2, in the gas", "what_changes": "the ligand X", "about": "These values are gathered from the members' own records, and the series may have further members that aren't given here. A pair of members is compared in the methods that have both. The methods disagree on it if two put it in opposite orders, each by more than any stated margin, and it's otherwise too close to tell if one is within that margin. Signs are counted likewise. A percentage is null where the mean size is within the margin. Agreement between methods doesn't show that they're right.", "quantities": [{"quantity": "the vertical ionisation energy, in eV", "methods_and_checks": ["Single points in PySCF, in a triple-zeta basis with diffuse functions (quadruple zeta for CCSD(T)), on ωB97X-D3(BJ) structures, with a shared spin–orbit shift and, unless the value is vertical, zero-point energy. A member may never have been made. The check that follows covers only the members that are marked as within it. On 24 measured vertical ionisation energies of transition metals' compounds (d⁰ and d¹⁰ halides and oxides, metallocenes and two carbonyls), ωB97M-V is off by a mean of 0.22 eV (2.3%), which passes the limit of 5% that was set beforehand, as do its trends."], "members": [{"member": "WH2Cl4 (X = H)", "ωB97M-V": 10.37, "PBE0-D3(BJ)": 10.07, "r²SCAN-D4": 9.84, "B2GP-PLYP-D3(BJ)": 10.12, "CCSD(T)": 10.29}, {"member": "WF2Cl4 (X = F)", "ωB97M-V": 11.51, "PBE0-D3(BJ)": 11.07, "r²SCAN-D4": 10.79, "B2GP-PLYP-D3(BJ)": 11.4, "CCSD(T)": 11.34}, {"member": "WCl4(OiPr)2 (X = OiPr, isopropoxo)", "ωB97M-V": 10.31, "PBE0-D3(BJ)": 9.84, "r²SCAN-D4": 9.53, "B2GP-PLYP-D3(BJ)": 10.11}], "agreement": {"margin": 0.05, "all methods": {"on_each_member's_sign": {"agree": 3, "disagree": 0}, "on_each_pair's_order": {"agree": 2, "disagree": 0, "too_close_to_tell": 1}}, "PBE0-D3(BJ) against ωB97M-V": {"on_each_member's_sign": {"agree": 3, "disagree": 0}, "on_each_pair's_order": {"agree": 3, "disagree": 0}, "mean_difference": -0.403, "mean_absolute_difference_as_percent_of_the_mean_size": 3.8, "mean_absolute_difference_in_changes_between_members_as_percent_of_their_mean_size": 14.2}, "r²SCAN-D4 against ωB97M-V": {"on_each_member's_sign": {"agree": 3, "disagree": 0}, "on_each_pair's_order": {"agree": 3, "disagree": 0}, "mean_difference": -0.677, "mean_absolute_difference_as_percent_of_the_mean_size": 6.3, "mean_absolute_difference_in_changes_between_members_as_percent_of_their_mean_size": 20.8}, "B2GP-PLYP-D3(BJ) against ωB97M-V": {"on_each_member's_sign": {"agree": 3, "disagree": 0}, "on_each_pair's_order": {"agree": 2, "disagree": 0, "too_close_to_tell": 1}, "mean_difference": -0.187, "mean_absolute_difference_as_percent_of_the_mean_size": 1.7, "mean_absolute_difference_in_changes_between_members_as_percent_of_their_mean_size": 11.7}, "CCSD(T) against ωB97M-V": {"on_each_member's_sign": {"agree": 2, "disagree": 0}, "on_each_pair's_order": {"agree": 1, "disagree": 0}, "mean_difference": -0.125, "mean_absolute_difference_as_percent_of_the_mean_size": 1.1, "mean_absolute_difference_in_changes_between_members_as_percent_of_their_mean_size": 7.9}}}, {"quantity": "the adiabatic ionisation energy, in eV", "methods_and_checks": ["Single points in PySCF, in a triple-zeta basis with diffuse functions (quadruple zeta for CCSD(T)), on ωB97X-D3(BJ) structures, with a shared spin–orbit shift and, unless the value is vertical, zero-point energy. A member may never have been made. Each ion has the lowest form that any start reached. Other isomers weren't searched for, and may lie lower. The check that follows covers only the members that are marked as within it. On 23 measured adiabatic ionisation energies of transition metals' compounds (small oxides, carbonyls, Cp compounds and three monofluorides), ωB97M-V is off by a mean of 0.22 eV (2.9%), which passes the limit of 5% that was set beforehand, as do its trends."], "members": [{"member": "WH2Cl4 (X = H)", "note": "WH2Cl4⁺ has 1 new H–H contact at a bonding distance (0.75 Å). So this value isn't comparable with an intact ion's.", "ωB97M-V": 7.59, "PBE0-D3(BJ)": 7.62, "r²SCAN-D4": 7.62, "B2GP-PLYP-D3(BJ)": 7.57, "CCSD(T)": 7.69}, {"member": "WF2Cl4 (X = F)", "ωB97M-V": 10.43, "PBE0-D3(BJ)": 10.34, "r²SCAN-D4": 10.32, "B2GP-PLYP-D3(BJ)": 10.43, "CCSD(T)": 10.49}, {"member": "WCl4(OiPr)2 (X = OiPr, isopropoxo)", "note": "In ωB97M-V the form found of WCl4(OiPr)2⁺ lies 0.84 eV above WCl4(OiPr) and OiPr⁺ (rearranged), so it's at best metastable, and a loose complex of those would be lower.", "ωB97M-V": 9.2, "PBE0-D3(BJ)": 9.02, "r²SCAN-D4": 9.01, "B2GP-PLYP-D3(BJ)": 9.11}], "agreement": {"margin": 0.05, "all methods": {"on_each_member's_sign": {"agree": 3, "disagree": 0}, "on_each_pair's_order": {"agree": 3, "disagree": 0}}, "PBE0-D3(BJ) against ωB97M-V": {"on_each_member's_sign": {"agree": 3, "disagree": 0}, "on_each_pair's_order": {"agree": 3, "disagree": 0}, "mean_difference": -0.08, "mean_absolute_difference_as_percent_of_the_mean_size": 1.1, "mean_absolute_difference_in_changes_between_members_as_percent_of_their_mean_size": 7.4}, "r²SCAN-D4 against ωB97M-V": {"on_each_member's_sign": {"agree": 3, "disagree": 0}, "on_each_pair's_order": {"agree": 3, "disagree": 0}, "mean_difference": -0.09, "mean_absolute_difference_as_percent_of_the_mean_size": 1.2, "mean_absolute_difference_in_changes_between_members_as_percent_of_their_mean_size": 7.7}, "B2GP-PLYP-D3(BJ) against ωB97M-V": {"on_each_member's_sign": {"agree": 3, "disagree": 0}, "on_each_pair's_order": {"agree": 3, "disagree": 0}, "mean_difference": -0.0367, "mean_absolute_difference_as_percent_of_the_mean_size": 0.4, "mean_absolute_difference_in_changes_between_members_as_percent_of_their_mean_size": 3.2}, "CCSD(T) against ωB97M-V": {"on_each_member's_sign": {"agree": 2, "disagree": 0}, "on_each_pair's_order": {"agree": 1, "disagree": 0}, "mean_difference": 0.08, "mean_absolute_difference_as_percent_of_the_mean_size": 0.9, "mean_absolute_difference_in_changes_between_members_as_percent_of_their_mean_size": 1.4}}}, {"quantity": "the adiabatic electron affinity, in eV", "methods_and_checks": ["Single points in PySCF, in a triple-zeta basis with diffuse functions (quadruple zeta for CCSD(T)), on ωB97X-D3(BJ) structures, with a shared spin–orbit shift and, unless the value is vertical, zero-point energy. A member may never have been made. Each ion has the lowest form that any start reached. Other isomers weren't searched for, and may lie lower. The check that follows covers only the members that are marked as within it. On 36 measured adiabatic electron affinities of transition metals' compounds (mostly oxides and carbonyls, with only two halides), ωB97M-V is off by a mean of 0.20 eV (9.8%), which passes the limit of 12% that was set beforehand, as do its trends."], "members": [{"member": "WH2Cl4 (X = H)", "ωB97M-V": 3.55, "PBE0-D3(BJ)": 3.3, "r²SCAN-D4": 3.17, "B2GP-PLYP-D3(BJ)": 3.24, "CCSD(T)": 3.39}, {"member": "WF2Cl4 (X = F)", "ωB97M-V": 4.44, "PBE0-D3(BJ)": 4.07, "r²SCAN-D4": 3.81, "B2GP-PLYP-D3(BJ)": 4.04, "CCSD(T)": 4.26}, {"member": "WCl4(OiPr)2 (X = OiPr, isopropoxo)", "note": "ωB97M-V lies 0.38 eV outside the other functionals' range for this value, so the main value is unsure. In smaller compounds of transition metals where it did so, CCSD(T) usually lay towards the others.", "ωB97M-V": 3.63, "PBE0-D3(BJ)": 3.25, "r²SCAN-D4": 3.03, "B2GP-PLYP-D3(BJ)": 3.15}], "agreement": {"margin": 0.05, "all methods": {"on_each_member's_sign": {"agree": 3, "disagree": 0}, "on_each_pair's_order": {"agree": 2, "disagree": 1}}, "PBE0-D3(BJ) against ωB97M-V": {"on_each_member's_sign": {"agree": 3, "disagree": 0}, "on_each_pair's_order": {"agree": 2, "disagree": 0, "too_close_to_tell": 1}, "mean_difference": -0.333, "mean_absolute_difference_as_percent_of_the_mean_size": 8.6, "mean_absolute_difference_in_changes_between_members_as_percent_of_their_mean_size": 14.6}, "r²SCAN-D4 against ωB97M-V": {"on_each_member's_sign": {"agree": 3, "disagree": 0}, "on_each_pair's_order": {"agree": 2, "disagree": 1}, "mean_difference": -0.537, "mean_absolute_difference_as_percent_of_the_mean_size": 13.9, "mean_absolute_difference_in_changes_between_members_as_percent_of_their_mean_size": 28.1}, "B2GP-PLYP-D3(BJ) against ωB97M-V": {"on_each_member's_sign": {"agree": 3, "disagree": 0}, "on_each_pair's_order": {"agree": 2, "disagree": 1}, "mean_difference": -0.397, "mean_absolute_difference_as_percent_of_the_mean_size": 10.2, "mean_absolute_difference_in_changes_between_members_as_percent_of_their_mean_size": 19.1}, "CCSD(T) against ωB97M-V": {"on_each_member's_sign": {"agree": 2, "disagree": 0}, "on_each_pair's_order": {"agree": 1, "disagree": 0}, "mean_difference": -0.17, "mean_absolute_difference_as_percent_of_the_mean_size": 4.3, "mean_absolute_difference_in_changes_between_members_as_percent_of_their_mean_size": 2.2}}}, {"quantity": "the peak of the total cross section for ionisation by electrons, in Å²", "methods_and_checks": ["The binary-encounter-Bethe (BEB) model, on PySCF's Hartree–Fock orbitals with its threshold moved to DFT's ionisation energy, or on G₀W₀'s levels from ωB97X-D3(BJ). Both have core potentials beyond Ne. On 1 measured peak cross section of a transition metal's compound, BEB on Hartree–Fock's levels is off by 0.30 Å² (2.0%), but that is too few to judge."], "members": [{"member": "WH2Cl4 (X = H)", "BEB on Hartree–Fock's levels": 16.7, "BEB on G₀W₀'s levels": 19.5}, {"member": "WF2Cl4 (X = F)", "BEB on Hartree–Fock's levels": 16.3, "BEB on G₀W₀'s levels": 19.7}, {"member": "WCl4(OiPr)2 (X = OiPr, isopropoxo)", "BEB on Hartree–Fock's levels": 33.5, "BEB on G₀W₀'s levels": 39.7}], "agreement": {"BEB on G₀W₀'s levels against BEB on Hartree–Fock's levels": {"on_each_member's_sign": {"agree": 3, "disagree": 0}, "on_each_pair's_order": {"agree": 2, "disagree": 1}, "mean_difference": 4.13, "mean_absolute_difference_as_percent_of_the_mean_size": 18.6, "mean_absolute_difference_in_changes_between_members_as_percent_of_their_mean_size": 19.8}}}, {"quantity": "the mean static electronic polarisability, in Å³", "methods_and_checks": ["ωB97M-V without its VV10 term, in PySCF, with all electrons in x2c-TZVPPall and diffuse functions. The polarisability is the electronic part alone, from the dipole in small static fields. The check that follows covers only the members that are marked as within it. On 16 measured polarisabilities (of hydrides, halides, three metallocenes and OsO4), ωB97M-V is off by a mean of 0.31 Å³ (3.6%), which passes the limit of 6% that was set beforehand, as do its trends."], "members": [{"member": "WH2Cl4 (X = H)", "ωB97M-V": 16.3}, {"member": "WF2Cl4 (X = F)", "ωB97M-V": 16.7}, {"member": "WCl4(OiPr)2 (X = OiPr, isopropoxo)", "ωB97M-V": 29.5}]}]}